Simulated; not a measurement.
{"material": "amorphous Hf₅₆Y₄₄ oxide", "family": "amorphous high-κ oxides", "design": {"base": "Hf", "second": "Y", "second_percent": 44, "third": null, "third_percent": 0, "fourth": null, "fourth_percent": 0, "nitrogen": 0}, "nominal_atomic_percent": {"Hf": 20.14, "O": 64.03, "Y": 15.83}, "method": "One cell of this glass, which learned potentials quenched from the melt and DFT then relaxed. One cell's values scatter about the glass's. Springs kept the hot anions from pairing. So fast a quench leaves more disorder than a real glass has, and the composition may really crystallise or unmix. VASP then calculated the cells in r²SCAN+rVV10 at one k-point, without spin. A cell counts as relaxed if no force is over 0.15 eV/Å. A learned potential proposes how the ions follow a strain or a field, and directions in which it slides are pinned. That can leave one cell's modulus a fifth too high. The moduli are Voigt's averages, an upper bound. Neighbours are counted within 1.32 times the cation's usual distance to its three nearest anions, and their means are over the cations. The mean bond length averages each kind of bond's median. The formation energy is from the elements' crystals and molecules, whose runs had their own cutoff and k-meshes, with no correction. The electrons' responses are plain r²SCAN's. The spectrum is of independent electrons on a finer mesh, with the empty bands raised by HSE06's shift. Tauc's line is fitted where α is 30,000 to 200,000 per cm, and no gap is given where it ends well below the cells' lowest transitions. The index is at 633 nm, from ε∞ in a finite field, with that spectrum's dispersion.", "check_against_measurements": {"summary": "Against measurements on dense films and bulk glasses of oxides and oxynitrides, this method's mean error, and its root-mean-square error in a change, were: density 1% low and 5% (45 cases); Young's modulus 18% low and 21% (29 cases); index 1% high and 3% (34 cases); dielectric constant κ 3% low and 37% (76 cases); Tauc gap 13% low and 23% (31 cases, and 1 with no value). Over amorphous materials of all sorts, they were 1% high and 2% for 50 bond lengths, and 1% high and 13% for 53 coordination numbers. No formation energy or thermal conductivity was compared.", "properties": {"density": {"bar": "met", "least_change_taken_as_resolved": "12%"}, "Young's modulus": {"bar": "missed, with an error in a change of 21% (23% among films), against a bar of 11% and 64% for predicting no change", "least_change_taken_as_resolved": "26%"}, "refractive index": {"bar": "missed, with an error in a change of 4.1% among films, against a bar of 3.5% and 19% for predicting no change", "least_change_taken_as_resolved": "7%"}, "dielectric constant κ": {"bar": "missed, with an error in a change of 37% (45% among films), against a bar of 15% and 90% for predicting no change", "least_change_taken_as_resolved": "57%"}, "Tauc gap": {"bar": "missed, with an error in a change of 23%, against a bar of 9% and 39% for predicting no change", "least_change_taken_as_resolved": "26%"}, "mean bond length": {"bar": "missed, with an error in a change of 2.7% among films, against a bar of 2% and 22% for predicting no change", "least_change_taken_as_resolved": "4%"}, "mean coordination number": {"bar": "missed, with an error in a change of 13% (15% among films), against a bar of 10% and 69% for predicting no change", "least_change_taken_as_resolved": "17%"}}}, "atoms_in_the_cell": {"Hf": 21, "O": 66, "Y": 16}, "density_g_per_cm3": 7.524, "youngs_modulus_gpa": 123.402, "mean_coordination": 6.27, "mean_bond_length_angstrom": 2.191, "formation_energy_ev_per_atom": -3.791, "static_dielectric_constant": 17.116, "refractive_index": 2.025, "tauc_gap_ev": 5.612, "bulk_modulus_gpa": 99.16, "shear_modulus_gpa": 47.734, "electronic_dielectric_constant": 3.985, "hse06_gap_between_levels_at_gamma_ev": 5.382, "failures": [], "structure_from_the_learned_potential": {"cubic_cell_side_angstrom": 11.166, "positions_angstrom": {"Hf": [[10.514, 9.83, 1.007], [3.638, 1.417, 4.999], [8.621, 7.171, 1.126], [2.932, 4.359, 7.029], [10.594, 0.3, 7.272], [5.824, 3.773, 5.17], [0.837, 4.957, 9.524], [0.157, 8.298, 9.482], [0.467, 6.24, 6.519], [6.556, 7.391, 9.624], [2.75, 6.139, 0.832], [10.354, 1.848, 10.225], [5.133, 9.495, 4.573], [6.317, 2.291, 7.86], [4.934, 1.03, 11.097], [5.225, 9.99, 7.932], [8.235, 4.283, 10.805], [8.348, 8.744, 6.938], [5.377, 3.627, 2.016], [3.429, 7.308, 8.943], [4.868, 4.3, 9.836]], "O": [[1.129, 11.022, 6.477], [0.856, 3.035, 3.084], [8.831, 2.519, 0.383], [10.907, 6.503, 8.507], [4.331, 2.99, 3.761], [6.805, 3.909, 3.455], [9.973, 6.926, 2.904], [8.853, 9.22, 2.084], [4.128, 8.365, 7.126], [4.212, 0.148, 9.07], [6.448, 9.086, 6.241], [5.193, 6.15, 8.498], [5.28, 7.469, 4.275], [8.742, 7.657, 5.361], [7.278, 6.546, 2.435], [7.065, 5.308, 5.754], [1.251, 4.682, 0.401], [0.49, 7.998, 5.609], [3.063, 8.822, 4.226], [0.446, 9.848, 2.656], [7.655, 6.936, 7.785], [9.395, 5.209, 1.024], [6.331, 4.367, 0.342], [5.604, 2.334, 9.798], [8.75, 0.816, 3.222], [5.151, 9.635, 2.518], [4.338, 5.152, 5.627], [4.76, 3.614, 7.745], [2.443, 2.643, 5.981], [4.773, 8.675, 9.536], [0.39, 1.663, 0.701], [0.936, 9.64, 10.916], [6.905, 8.141, 0.321], [8.099, 6.278, 10.326], [2.426, 6.421, 7.342], [0.902, 4.245, 7.572], [7.089, 9.134, 8.708], [9.965, 9.437, 8.376], [6.707, 0.328, 7.805], [1.7, 6.41, 2.528], [5.442, 1.909, 5.894], [7.578, 2.974, 6.417], [3.3, 8.02, 1.192], [2.862, 0.656, 3.341], [6.459, 10.967, 11.114], [2.876, 4.486, 9.21], [4.11, 10.736, 5.975], [6.502, 10.942, 4.265], [3.094, 0.33, 0.51], [9.157, 1.201, 8.686], [7.276, 3.932, 8.954], [9.551, 0.054, 0.006], [1.616, 5.199, 5.204], [4.227, 5.488, 2.248], [10.067, 5.149, 5.937], [9.755, 3.945, 3.617], [0.568, 1.008, 8.962], [5.775, 1.645, 1.69], [10.234, 3.874, 9.705], [4.43, 6.2, 10.751], [3.924, 3.175, 0.47], [10.139, 1.73, 5.998], [1.727, 6.837, 10.163], [1.905, 8.948, 8.554], [9.234, 10.354, 5.978], [10.116, 8.115, 11.12]], "Y": [[0.236, 3.326, 5.237], [7.08, 10.909, 2.15], [2.689, 9.834, 2.23], [10.152, 8.775, 4.076], [5.739, 6.87, 6.388], [8.031, 0.969, 5.269], [2.261, 2.169, 1.713], [3.177, 6.439, 4.098], [2.175, 10.934, 9.688], [8.028, 10.812, 9.666], [8.428, 5.637, 4.047], [8.494, 4.909, 7.427], [5.43, 7.53, 1.829], [2.228, 9.269, 6.24], [9.928, 2.242, 2.27], [0.027, 5.136, 2.296]]}}, "structure_relaxed_by_dft": {"cubic_cell_side_angstrom": 11.118, "positions_angstrom": {"Hf": [[10.532, 9.996, 0.986], [3.683, 1.417, 4.914], [8.642, 7.246, 1.124], [2.944, 4.332, 6.989], [10.502, 0.364, 7.374], [5.857, 3.749, 5.149], [0.807, 4.881, 9.471], [0.153, 8.256, 9.473], [0.471, 6.243, 6.482], [6.5, 7.35, 9.576], [2.77, 5.993, 0.792], [10.178, 1.832, 10.312], [5.068, 9.421, 4.509], [6.299, 2.257, 7.842], [4.865, 1.023, 11.01], [5.186, 9.946, 7.832], [8.231, 4.357, 10.78], [8.314, 8.702, 6.909], [5.383, 3.59, 2.002], [3.39, 7.232, 8.902], [4.938, 4.281, 9.78]], "O": [[1.226, 10.913, 7.043], [0.849, 2.975, 3.067], [8.831, 2.662, 0.569], [10.848, 6.455, 8.459], [4.366, 2.991, 3.752], [6.824, 3.898, 3.423], [9.967, 6.91, 2.92], [8.873, 9.233, 2.068], [4.121, 8.31, 7.031], [4.213, 0.221, 8.921], [6.429, 9.071, 6.15], [5.168, 6.112, 8.418], [5.269, 7.403, 4.213], [8.664, 7.65, 5.303], [7.285, 6.552, 2.395], [7.077, 5.258, 5.758], [1.257, 4.451, 0.369], [0.441, 8.026, 5.618], [3.031, 8.772, 4.181], [0.491, 9.815, 2.635], [7.65, 6.897, 7.752], [9.451, 5.32, 0.95], [6.328, 4.387, 0.361], [5.691, 2.307, 9.785], [8.687, 0.689, 3.315], [5.106, 9.554, 2.452], [4.349, 5.11, 5.599], [4.727, 3.536, 7.724], [2.476, 2.607, 5.929], [4.71, 8.642, 9.447], [0.227, 1.314, 0.862], [0.871, 9.78, 10.718], [6.91, 8.189, 0.288], [8.094, 6.326, 10.28], [2.425, 6.402, 7.255], [0.912, 4.211, 7.531], [6.994, 9.062, 8.608], [9.87, 9.408, 8.421], [6.727, 0.292, 7.686], [1.725, 6.275, 2.461], [5.479, 1.88, 5.858], [7.603, 2.94, 6.45], [3.257, 7.898, 1.179], [2.874, 0.657, 3.268], [6.325, 10.857, 11.033], [2.904, 4.576, 9.16], [4.055, 10.685, 5.925], [6.344, 10.949, 4.196], [3.013, 0.346, 0.393], [9.059, 1.189, 8.728], [7.149, 4.029, 8.946], [9.238, 0.118, 0.104], [1.617, 5.181, 5.165], [4.242, 5.413, 2.22], [10.037, 5.145, 5.91], [9.726, 3.941, 3.63], [0.515, 1.285, 9.04], [5.738, 1.613, 1.653], [10.074, 3.862, 9.619], [4.508, 6.209, 10.703], [3.926, 3.177, 0.418], [10.167, 1.689, 5.983], [1.673, 6.742, 10.165], [1.924, 8.789, 8.53], [9.241, 10.321, 6.019], [10.166, 8.176, 0.031]], "Y": [[0.259, 3.328, 5.228], [7.035, 10.836, 2.091], [2.715, 9.784, 2.126], [10.085, 8.792, 4.014], [5.746, 6.83, 6.336], [7.893, 0.875, 5.33], [2.173, 2.136, 1.606], [3.176, 6.395, 4.047], [2.109, 10.967, 9.358], [7.913, 10.686, 9.635], [8.407, 5.652, 4.036], [8.522, 4.867, 7.453], [5.418, 7.456, 1.753], [2.216, 9.207, 6.232], [9.859, 2.146, 2.425], [0.012, 5.074, 2.278]]}}, "run_times": ["melt and quench on the learned potential PET-MAD-S 1.6 (with VASP's single points, to correct its pressure), 6 runs (100 to 103 atoms): 3,590 to 13,707 s each on 4 vCPUs (AMD EPYC, Intel Xeon).", "r²SCAN+rVV10 relaxation in VASP, 6 runs (100 to 103 atoms): 349 to 1,553 s each on 16 vCPUs (AMD EPYC, Intel Xeon).", "r²SCAN response to a field in VASP, 4 runs (100 to 103 atoms): 1,778 to 3,798 s each on 16 vCPUs (AMD EPYC).", "r²SCAN+rVV10 force constants in VASP, 4 runs (100 to 103 atoms): 570 to 1,374 s each on 16 vCPUs (AMD EPYC, Intel Xeon).", "r²SCAN+rVV10 elastic constants in VASP, 6 runs (100 to 103 atoms): 1,187 to 1,777 s each on 16 vCPUs (AMD EPYC, Intel Xeon).", "HSE06 levels in VASP, 4 runs (100 to 103 atoms): 174 to 510 s each on 16 vCPUs (AMD EPYC, Intel Xeon).", "r²SCAN optical spectrum in VASP, 4 runs (100 to 103 atoms): 530 to 1,240 s each on 16 vCPUs (AMD EPYC, Intel Xeon)."]}